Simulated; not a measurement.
{"title": "A matched pair for the selective deposition of Co: CoCp₂, with AcOH as the inhibitor, on Cu(111) and on SiOCH", "precursor": "CoCp₂ [bis(cyclopentadienyl)cobalt]", "inhibitor": "AcOH [acetic acid]", "co-reactant": "H₂ [hydrogen]", "series": ["Selective deposition: each precursor, after AcOH [acetic acid], on two surfaces. The first is bare Cu(111), and the second is methylated amorphous SiO₂ (a model of SiOCH), with 2.8 Si–CH₃ and 1.4 OH per nm²", "Selective deposition: CoCp₂ [bis(cyclopentadienyl)cobalt], after each inhibitor, on two surfaces. The first is bare Cu(111), and the second is methylated amorphous SiO₂ (a model of SiOCH), with 2.8 Si–CH₃ and 1.4 OH per nm²"], "method": "Plane-wave PAW DFT, on periodic slabs. Learned potentials quenched any glass and proposed the poses and paths, and r²SCAN+rVV10 refined the lowest, so it gives the structures, bond lengths and charges. The other functionals' energies are single points on those structures, with hybrids only where the slab has a gap. A lower pose or path may exist, and only a few sorts of first reaction were searched. On a layer those were up to three sorts at what is left of the surface, and one attack on the inhibitor.", "known_errors": "Such calculations failed our test of whether they predict a measured selectivity. A kinetic rule, which we fixed beforehand, turned their energies into a call of growth on one surface, on the other, or with no selectivity. It was right for 22 of 50 published cases (44%), where always saying “no selectivity” is right for 25. Of the 25 selective cases it got 6 and had 3 backwards, and it called 9 of the other 25 selective. Where all the functionals agreed it was right for 19 of 38. On 24 further cases it got 11, as does that same guess. This tests the slabs, the energies and that rule together, and says nothing of any one energy's accuracy. The simpler comparisons of rates that are given here weren't tested themselves, and neither they nor the methods' agreement should be read as a forecast of whether or where a film grows. Each surface is one small, ideal patch, which is taken to stay as it is. A rate is that of the most reactive site that was found, however scarce, so a face with few such sites can seem as reactive as one with many. Steps, grain boundaries, dirt, later reactions, the precursor's decomposition in the gas and the growth of nuclei are left out, so a ratio of first steps' rates isn't a film's selectivity. This method's transition states missed our check against measurements: r²SCAN+rVV10 put 18 of 19, mostly of small molecules on silicon and metals, lower against the gas than experiments do, and was off by 0.38 eV on average (76% of their mean size, or 3.7 decades in a rate at 250 °C), and rev-vdW-DF2 by 0.30 eV (59%). A second check judged r²SCAN+rVV10's mean errors by pass marks that we fixed beforehand. Its measurements are mostly of small molecules, and its desorptions mostly of weakly bound ones, near 200 K. The 55 free-energy barriers to desorption from metals were 22% off, mostly too high, which passes, but is no better than guessing one value for all (rev-vdW-DF2 was 30% off, mostly too low, and misses). Without Au and Ag r²SCAN+rVV10's error is 32%, which would miss. The 31 on bare oxides and graphite were 18% off, which passes (rev-vdW-DF2 was 29% off, and misses). The 20 prefactors of desorption were 1.5 decades off, mostly too high, which only just passes, but is no better than guessing one value for all. The 16 free-energy barriers to a first reaction on metals were 26% off, mostly too low, which misses (rev-vdW-DF2 was 26% off, mostly too low, and misses). The 14 free-energy barriers to a layer's decomposition on metals were 51% off, mostly too high, which misses, and is no better than guessing one value for all (rev-vdW-DF2 was 50% off, and misses). The worst was four times too high, in a perfect layer that left its fragments no free site, and 3 more layers gave no value. The 10 chances that a precursor reacts at a collision were 4.2 decades off, too high in 8, which misses, and is no better than guessing one value for all (rev-vdW-DF2 was 4.0 decades off, too high in 8, and misses). About half of those references are our estimates from the dose that saturates a face, whereas the calculation is for its best site. The 12 chances that H₂ or CH₄ reacts at a collision with a metal were 1.6 decades off, too high in 12, which passes (rev-vdW-DF2 was 1.0 decades off, too high in 10, and passes). The 43 full layers' densities were 27% off, which misses. On metals the outcome was right for 42 of 43 molecules that react on heating, and 18 of 27 that leave whole, which misses. Another 5 of its slowest cases hadn't ended. No rate was checked for a precursor of Mo, Ru or Hf, on a native oxide, or for any precursor on a layer. The SiOCH slab may not be in its lowest form. ", "definitions": "Energies are electronic ones, in eV, with no zero-point term. A binding energy, a top and a reaction energy count from the surface and the molecule apart, and are negative where they lie lower. A reaction's top is its highest saddle, or what stands in for one, and its products may lie higher still. Its barrier is that top above the whole molecule's bound state, as it's given. No barrier was searched between that state and the gas or a path's start, so the desorption barrier is taken as the binding's size. A reaction's values are those of the site where its path was followed, and its product may lie lower at another. A table of the fastest reaction's rates takes each method's own fastest at each temperature. But on a layer each reaction's way in from the gas was followed too, and gives the top where it's the harder step. A layer's loss counts from the intact layer, with any co-reactant apart. It's that of one of the better-held molecules, so a weaker one may go sooner, and the last ones later. A method that has no value for it is given r²SCAN+rVV10's in the fates. Those and the uptakes are a freshly dosed layer's, before any co-reactant. A star marks what is bound to the surface, and ·H a molecule or ligand that has taken up a hydrogen.", "rates": {"about": "Rates are by transition-state theory, from each named method's energies on r²SCAN+rVV10's structures, with a value for each temperature. The spread is the range of the methods' logarithms. rev-vdW-DF2 and optB88-vdW are close kin, so their agreement shows little. Gases are ideal, with their translation, rigid rotation, symmetry number and spin. Calculated vibrations are r²SCAN+rVV10's harmonic ones, of the whole molecule and of the surface's light atoms that it engages. A small imaginary one counts as real, and any under 50 cm⁻¹ is raised to that. Estimated vibrations come from a rule of ours, which turns a gas's rigid motions into soft vibrations and is fitted to calculated ones, so their prefactors are only typical ones. On 919 calculated states, most of them outside that fit, it misses the free energy's thermal part by 12% on average (about 13-fold in a rate at 280 °C), and by far more with bulky ligands, so it's shifted to match a like calculated state where there is one. For a bulky precursor that is bonded or reacting on an insulator's layer, that shift instead comes from fits of ours to how tightly its structure is held, made on about 4,000 calculated states. With each face left out in turn, they miss those states' thermal part by 5% on average (about threefold in a rate at 250 °C). They're less sure in the most crowded states, and at a top that is no saddle. On a conductor's layer the same fits are used, and are less sure, since they were made on insulators. They're corrected there by half of their mean miss on the clean face, for that precursor or else for others. Every site is taken to cover 0.2 nm², to match the calculated one, to ignore its neighbours and to trap each molecule that strikes it while it's empty. Desorption follows from that by detailed balance. “At once” marks a constant over kT/h, about 10¹³ s⁻¹, where this theory fails and no spread is given. A reaction's rate is how fast an unreacted site is converted for good, if that were its only reaction. A product can fall back until its by-product leaves, or until a further step uses it up, which is assumed to take a second. Only the time that a site spends unreacted is counted, so a rate can exceed that step's. A layer's group that leaves as a molecule counts as lost only once it's in the gas. An H atom that splits off an arriving molecule on a metal is assumed not to return. The rate includes the wait for a molecule, so it can't exceed the collisions, and methods that all reach that limit may still differ on the barrier. Tunnelling, other conformers and a weakly bound molecule's free gliding are left out, so the spread isn't the whole error. These are single steps on an ideal face, and not rates of growth.", "celsius": [150, 250, 350], "pressures_Pa": {"precursor": 10, "inhibitor": 100, "co-reactant": 100}}, "surfaces": {"Cu(111)": {"is": "bare Cu(111)", "work_function_eV": {"r²SCAN+rVV10": 4.93}}, "SiOCH": {"is": "methylated amorphous SiO₂ (a model of SiOCH), with 2.8 Si–CH₃ and 1.4 OH per nm²", "note": "This is one patch of 1.5 nm² of one glass, whose sites differ from each other and from other patches'. It has strained small rings, and hollows about 5 Å deep. Its methyls are all on top, where a real low-k film also has them inside, and often pores.", "slab's_band_edges_from_the_vacuum_eV": {"r²SCAN+rVV10": {"highest_filled": -7.73, "lowest_empty": -1.43}, "HSE06-D3(BJ)": {"highest_filled": -8.57, "lowest_empty": -1.24}}}}, "precursor_on_the_clean_surfaces": {"Cu(111)": {"cell": "0.88 nm², 64 atoms before the gas, 4×4 k-points and 510 eV", "whole_molecule": {"held_by": "no bond or hydrogen bond, going by distances", "shortest_distances_Å": {"its C to the face's Cu": 2.84}, "bader_charge_of_the_bound_molecule_e": 0.29, "binding_energy_eV": {"r²SCAN+rVV10": -1.14, "optB88-vdW": -1.14}, "vibrations": "calculated", "desorption": {"log10_prefactor_per_second_at_250_C": 17.0, "log10_rate_constant_per_second": {"r²SCAN+rVV10": [4.9, 7.2, 8.8], "rev-vdW-DF2": [5.7, 7.9, 9.3], "optB88-vdW": [4.9, 7.2, 8.8], "spread": [0.8, 0.7, 0.5]}}}, "fastest_reaction_by_r²SCAN+rVV10_at_250_C": {"equation": "CoCp₂ → C₁₀H₉Co* + H*, by C–H scission", "doubts": ["Some of these results are doubtful; see the notes after them."], "sort": "scission of one of its C–H bonds", "lengths_at_its_top_Å": {"C–H, parting": 1.6}, "bader_charge_of_the_gas's_atoms_at_its_end_e": -0.29, "reaction_energy_eV": {"r²SCAN+rVV10": -1.13, "rev-vdW-DF2": -0.85, "optB88-vdW": -0.84, "spread": "0.29 eV (26%)"}, "vibrations": "calculated", "log10_prefactor_per_second_at_250_C": 11.8, "notes_on_the_results": {"doubts": ["By r²SCAN+rVV10 at 250 °C its H could return within a second, so its rate holds only if that H is carried off.", "Its reaction energy is that of a lower form of the product, to which no way was calculated."]}}, "other_reactions": [{"equation": "CoCp₂ → Co(C₅H₅)* + C₅H₅*", "doubts": ["Some of these results are doubtful; see the notes after them."], "r²SCAN+rVV10": {"reaction_energy_eV": -1.71}, "notes_on_the_results": {"doubts": ["Its saddle is DFT's version of a proposed path's top, and wasn't joined to the reactants and the product, so a higher one may lie on the way.", "On its path the molecule comes near its periodic image, so the values include that contact."]}}, {"equation": "CoCp₂ → CoC₅H₅* + C₅H₅*", "no_result": "DFT followed it, but its top, its product or its rate was unsound, so its values are left out. As calculated it wasn't clearly faster than those that are given, though it might be."}]}, "SiOCH": {"cell": "1.45 nm², 109 atoms before the gas, 1×1 k-points and 540 eV", "whole_molecule": {"held_by": "no bond or hydrogen bond, going by distances", "shortest_distances_Å": {"its Co to the face's H": 2.72}, "bader_charge_of_the_bound_molecule_e": 0.03, "binding_energy_eV": {"r²SCAN+rVV10": -0.69, "rev-vdW-DF2": -0.6, "optB88-vdW": -0.83, "HSE06-D3(BJ)": -0.74, "spread": "0.23 eV (33%)"}, "vibrations": "calculated", "desorption": {"log10_prefactor_per_second_at_250_C": 17.1, "log10_rate_constant_per_second": {"r²SCAN+rVV10": [10.3, 11.6, 12.5], "rev-vdW-DF2": [11.4, 12.5, "at once"], "optB88-vdW": [8.7, 10.3, 11.4], "HSE06-D3(BJ)": [9.7, 11.2, 12.1], "spread": [2.7, 2.2, null]}}}, "fastest_reaction_by_r²SCAN+rVV10_at_250_C": {"equation": "O–H* + CoCp₂ → O–Co(C₅H₅)* + CpH", "doubts": ["Some of these results are doubtful; see the notes after them."], "sort": "exchange of its C₅H₅ with the face's O–H", "lengths_at_its_top_Å": {"O–H, parting": 0.97, "H–C, forming": 1.96, "Co–O, forming": 2.51}, "reaction_energy_with_the_by_product_in_the_gas_eV": {"r²SCAN+rVV10": 0.81, "rev-vdW-DF2": 1.31, "optB88-vdW": 1.03, "HSE06-D3(BJ)": 0.22, "spread": "1.09 eV (135%)"}, "the_same_with_the_product_settled_to_a_lower_form_which_the_rates_do_not_use_eV": {"r²SCAN+rVV10": 0.68, "rev-vdW-DF2": 1.2, "optB88-vdW": 0.87, "HSE06-D3(BJ)": 0.08, "spread": "1.12 eV (165%)"}, "desorption_barrier_of_the_by_product_eV": {"r²SCAN+rVV10": 1.24, "rev-vdW-DF2": 1.6, "optB88-vdW": 1.68, "HSE06-D3(BJ)": 0.57, "spread": "1.11 eV (90%)"}, "vibrations": "calculated", "log10_prefactor_per_second_at_250_C": 13.0, "notes_on_the_results": {"doubts": ["The total spin changes on its way, and that crossing wasn't calculated."]}}}}, "inhibitor_on_the_clean_surfaces": {"Cu(111)": {"cell": "0.88 nm², 64 atoms before the gas, 4×4 k-points and 540 eV", "whole_molecule": {"held_by": "1 bond between its O and the face's Cu", "shortest_distances_Å": {"its O to the face's Cu": 2.08}, "bader_charge_of_the_bound_molecule_e": -0.03, "binding_energy_eV": {"r²SCAN+rVV10": -0.67, "rev-vdW-DF2": -0.47, "optB88-vdW": -0.52, "spread": "0.20 eV (30%)"}, "vibrations": "calculated", "desorption": {"log10_prefactor_per_second_at_250_C": 16.1, "log10_rate_constant_per_second": {"r²SCAN+rVV10": [9.0, 10.4, 11.3], "rev-vdW-DF2": [11.4, 12.9], "optB88-vdW": [10.8, 11.8, 12.5]}}}, "fastest_reaction_by_r²SCAN+rVV10_at_250_C": {"equation": "AcOH → OAc* + H*, by O–H scission", "doubts": ["Some of these results are doubtful; see the notes after them."], "sort": "scission of its O–H bond", "lengths_at_its_top_Å": {"O–H, parting": 1.51}, "bader_charge_of_the_gas's_atoms_at_its_end_e": -0.95, "vibrations": "calculated", "log10_prefactor_per_second_at_250_C": 13.1, "notes_on_the_results": {"doubts": ["By r²SCAN+rVV10 at 250 °C its H could return within a second, so its rate holds only if that H is carried off."]}}, "other_reactions": [{"equation": "AcOH → C₂H₃O₂* + H*, by C–H scission"}]}, "SiOCH": {"cell": "1.45 nm², 109 atoms before the gas, 1×1 k-points and 540 eV", "doubts": ["Some of these results are doubtful; see the notes after them."], "whole_molecule": {"held_by": "1 hydrogen bond between its O and the face's H and 1 hydrogen bond between its H and the face's O", "shortest_distances_Å": {"its O to the face's H": 1.76, "its H to the face's O": 1.98}, "bader_charge_of_the_bound_molecule_e": 0.01, "binding_energy_eV": {"r²SCAN+rVV10": -0.85, "rev-vdW-DF2": -0.79, "optB88-vdW": -0.95, "HSE06-D3(BJ)": -0.86, "ωB97M-V": -0.85, "spread": "0.16 eV (19%)"}, "vibrations": "calculated", "desorption": {"log10_prefactor_per_second_at_250_C": 17.1, "log10_rate_constant_per_second": {"r²SCAN+rVV10": [8.2, 9.9, 11.1], "rev-vdW-DF2": [8.9, 11.5], "optB88-vdW": [7.0, 8.9, 10.2], "HSE06-D3(BJ)": [8.1, 9.9, 11.0], "ωB97M-V": [8.2, 9.9, 11.1]}}}, "fastest_reaction_by_r²SCAN+rVV10_at_250_C": {"equation": "OH* + AcOH → OAc* + H₂O", "sort": "condensation of its O–H with the face's O–H group", "lengths_at_its_top_Å": {"O–H, parting": 1.18, "Si–O, parting": 1.8, "H–O, forming": 1.21, "Si–O, forming": 1.83}, "reaction_energy_with_the_by_product_in_the_gas_eV": {"r²SCAN+rVV10": 0.08, "rev-vdW-DF2": 0.09, "optB88-vdW": 0.02, "HSE06-D3(BJ)": 0.06, "ωB97M-V": 0.04, "spread": "0.07 eV"}, "desorption_barrier_of_the_by_product_eV": {"r²SCAN+rVV10": 0.4, "rev-vdW-DF2": 0.36, "optB88-vdW": 0.4, "HSE06-D3(BJ)": 0.39, "ωB97M-V": 0.37, "spread": "0.04 eV (10%)"}, "vibrations": "calculated", "log10_prefactor_per_second_at_250_C": 11.6}, "other_reactions": [{"equation": "AcOH → OAc* + H*, by O–H scission, opening one of the face's Si–O bonds", "notes_on_the_results": {"doubts": ["At 250 °C its product mostly falls back."]}}], "notes_on_the_results": {"doubts": ["The search for poses also met a reacted state (AcOH → C₂H₄O₂(CH₃)*, with what it took from the face in brackets) at about -1.0 eV in r²SCAN+rVV10, below the bound molecule and every product on the surface that is given. No path to it is given, so the molecule may be held more firmly than these values and rates suggest."]}}}, "inhibitor_layers": {"Cu(111)": {"form": "a layer of C₂H₃O₂ from AcOH, held by O–Cu bonds (AcOH → C₂H₃O₂* + ½ H₂)", "molecules_in_the_cell": 10, "molecules_per_nm2": 6.7, "height_Å": 4.5, "bonds_to_the_face": {"O–Cu": {"for_each_molecule": 2.2, "mean_Å": 2.01}}, "share_of_the_face_hidden_from_above": 0.97, "widest_opening_from_above_Å": 0.6, "widest_opening_with_one_missing_Å": 2.1, "energy_of_adding_the_first_eV": {"r²SCAN+rVV10": -0.81, "rev-vdW-DF2": -0.52, "optB88-vdW": -0.62, "spread": "0.29 eV (36%)"}, "loss_by_heat": {"equation": "C₂H₃O₂* → C₂H₃O* + O*", "doubts": ["An acid's layer on a metal may also decompose by C–H scission, which wasn't searched, and so may go far sooner than this.", "Some of these results are doubtful; see the notes after them."], "reaction_energy_eV": {"r²SCAN+rVV10": 2.23, "rev-vdW-DF2": 2.28, "optB88-vdW": 2.32, "spread": "0.09 eV (4%)"}, "vibrations": "calculated and estimated", "log10_rate_of_crossing_its_top_per_molecule_per_second": {"r²SCAN+rVV10": [-14.0, -8.8, -5.3], "rev-vdW-DF2": [-14.0, -8.8, -5.3], "optB88-vdW": [-14.5, -9.2, -5.6], "spread": [0.5, 0.4, 0.3]}, "notes_on_the_results": {"doubts": ["By r²SCAN+rVV10 at 250 °C its product mostly falls back, so its rate of crossing is an upper limit on its decomposing by this path.", "In C₂H₃O₂* → C₂H₃O* + O* nothing was followed to the gas. Its products lie where the path ended, which may be far above their lowest places. So the molecule may decompose nearly as fast as it crosses that top.", "At the top of C₂H₃O₂* → CH₃* + CO₂ one of the face's Cu atoms is pulled 3.0 Å out of it. The top's energy includes that, so it isn't the reaction's on a flat face."]}}, "loss_by_H₂": {"equation": "C₂H₃O₂* + H₂ → AcOH + H*", "doubts": ["Some of these results are doubtful; see the notes after them."], "reaction_energy_with_the_by_product_in_the_gas_eV": {"r²SCAN+rVV10": 0.86, "rev-vdW-DF2": 0.68, "optB88-vdW": 0.94, "spread": "0.26 eV (30%)"}, "the_same_with_the_product_settled_to_a_lower_form_which_the_rates_do_not_use_eV": {"r²SCAN+rVV10": 0.64, "rev-vdW-DF2": 0.46, "optB88-vdW": 0.72, "spread": "0.26 eV (41%)"}, "vibrations": "calculated", "log10_rate_per_molecule_per_second": {"r²SCAN+rVV10": [-5.0, -3.4, -2.3], "rev-vdW-DF2": [-5.5, -3.8, -2.6], "optB88-vdW": [-6.1, -4.2, -3.0], "spread": [1.1, 0.8, 0.7]}, "notes_on_the_results": {"doubts": ["A stretch of its way has no located saddle, and a higher one may lie there."]}}}, "SiOCH": {"form": "a layer of C₂H₃O₂ from AcOH, held by O–Si bonds, in place of some of the face's OH (AcOH + OH* → C₂H₃O₂* + H₂O)", "doubts": ["Some of these results are doubtful; see the notes after them."], "molecules_in_the_cell": 1, "molecules_per_nm2": 0.7, "height_Å": 2.2, "bonds_to_the_face": {"O–Si": {"for_each_molecule": 1.0}}, "share_of_the_face_hidden_from_above": 0.12, "widest_opening_from_above_Å": 12.2, "face's_protons_left_in_the_cell": {"O–H": 1}, "energy_of_adding_the_first_eV": {"r²SCAN+rVV10": 0.01, "rev-vdW-DF2": 0.06, "optB88-vdW": -0.03, "HSE06-D3(BJ)": 0.01, "ωB97M-V": -0.04, "spread": "0.10 eV"}, "loss_by_H₂": {"equation": "C₂H₃O₂* + H₂ → AcOH + H*", "reaction_energy_with_the_by_product_in_the_gas_eV": {"r²SCAN+rVV10": 1.08, "rev-vdW-DF2": 0.92, "HSE06-D3(BJ)": 0.93, "ωB97M-V": 1.06}, "vibrations": "calculated", "log10_rate_per_molecule_per_second": {"r²SCAN+rVV10": [-14.5, -11.2, -8.9], "rev-vdW-DF2": [-13.9, -10.6, -8.4], "optB88-vdW": [-14.7, -11.3, -8.9], "HSE06-D3(BJ)": [-14.0, -10.7, -8.5], "ωB97M-V": [-16.7, -12.9, -10.3], "spread": [2.8, 2.3, 1.9]}}, "notes_on_the_results": {"doubts": ["Molecules in another form might fill that."]}}}, "precursor_on_a_full_layer": {"Cu(111)": {"cell": "1.48 nm², with 178 atoms in the slab and its layer, 2×2 k-points and a cutoff of 540 eV", "whole_molecule": {"held_by": "no bond or hydrogen bond, going by distances", "shortest_distances_Å": {"its C to an inhibitor's H": 2.68}, "height_of_its_Co_above_the_undisturbed_layer's_highest_heavy_atom_Å": 3.6, "bader_charge_of_the_bound_molecule_e": 0.15, "binding_energy_eV": {"r²SCAN+rVV10": -0.44, "rev-vdW-DF2": -0.44, "optB88-vdW": -0.62, "spread": "0.18 eV (41%)"}, "vibrations": "estimated", "desorption": {"log10_rate_constant_per_second": {"r²SCAN+rVV10": [12.5, "at once", "at once"], "rev-vdW-DF2": [12.5, "at once", "at once"], "optB88-vdW": [10.4, 11.6]}}}, "reactions": "The clean face's reaction CoCp₂ → CoC₅H₅* + C₅H₅* wasn't searched here. The products of scission of one of its C–H bonds didn't keep their bonds as DFT relaxed them. The products of scission of its Co–C₅H₅ bond didn't keep their bonds as DFT relaxed them. The products of an attack at the O that anchors the inhibitor, with a ligand going to the face's Cu didn't keep their bonds as DFT relaxed them."}, "SiOCH": {"cell": "1.45 nm², with 114 atoms in the slab and its layer, 1×1 k-points and a cutoff of 540 eV", "whole_molecule": {"held_by": "no bond or hydrogen bond, going by distances", "shortest_distances_Å": {"its C to an inhibitor's H": 2.64}, "height_of_its_Co_above_the_undisturbed_layer's_highest_heavy_atom_Å": 1.5, "bader_charge_of_the_bound_molecule_e": 0.02, "binding_energy_eV": {"r²SCAN+rVV10": -0.59, "rev-vdW-DF2": -0.54, "optB88-vdW": -0.75, "HSE06-D3(BJ)": -0.63, "spread": "0.21 eV (36%)"}, "vibrations": "estimated", "desorption": {"log10_prefactor_per_second_at_250_C": 16.2, "log10_rate_constant_per_second": {"r²SCAN+rVV10": [11.6], "rev-vdW-DF2": [11.0, 12.0, 12.7], "optB88-vdW": [8.6, 10.0, 11.0], "HSE06-D3(BJ)": [10.0, 11.2, 12.0]}}}}}, "precursor_on_a_layer_with_one_molecule_missing": {"Cu(111)": {"cell": "1.48 nm², with 171 atoms in the slab and its layer, 2×2 k-points and a cutoff of 540 eV", "not_searched": ["The clean face's reaction CoCp₂ → CoC₅H₅* + C₅H₅* wasn't searched here.", "The products of scission of its Co–C₅H₅ bond didn't keep their bonds as DFT relaxed them.", "The products of an attack at the O that anchors the inhibitor, with a ligand going to the face's Cu didn't keep their bonds as DFT relaxed them."], "whole_molecule": {"held_by": "no bond or hydrogen bond, going by distances", "shortest_distances_Å": {"its H to an inhibitor's O": 2.2}, "height_of_its_Co_above_the_undisturbed_layer's_highest_heavy_atom_Å": 1.7, "bader_charge_of_the_bound_molecule_e": 0.39, "binding_energy_eV": {"r²SCAN+rVV10": -0.81, "rev-vdW-DF2": -0.7, "optB88-vdW": -0.96, "spread": "0.26 eV (32%)"}, "vibrations": "estimated", "desorption": {"log10_prefactor_per_second_at_250_C": 16.5, "log10_rate_constant_per_second": {"r²SCAN+rVV10": [8.2, 9.8, 10.8], "rev-vdW-DF2": [9.4, 10.8, 11.7], "optB88-vdW": [6.3, 8.3, 9.6], "spread": [3.1, 2.5, 2.1]}}}, "fastest_reaction_by_r²SCAN+rVV10_at_250_C": {"equation": "CoCp₂ → C₁₀H₉Co* + H*, by C–H scission", "doubts": ["Some of these results are doubtful; see the notes after them."], "sort": "scission of one of its C–H bonds", "lengths_at_its_top_Å": {"C–H, parting": 1.76}, "reaction_energy_eV": {"r²SCAN+rVV10": 0.51, "rev-vdW-DF2": 0.87, "optB88-vdW": 0.68, "spread": "0.36 eV (71%)"}, "vibrations": "estimated", "log10_prefactor_per_second_at_250_C": 9.4, "notes_on_the_results": {"doubts": ["By r²SCAN+rVV10 at 250 °C its H could return within a second, so its rate holds only if that H is carried off.", "The search moved inhibitors by up to 2.5 Å across the face, and the energies include that. No barrier to those moves was calculated, so the layer may block more than this shows."]}}}, "SiOCH": "The cell holds one molecule, so this is the clean surface."}, "comparison": {"about": "These are calculated steps on ideal slabs, and no forecast of whether or where a film grows, even where the methods agree. A rule that we built on such steps called 22 of 50 published cases of selective deposition rightly (44%), where always saying “no selectivity” gets 25. What follows comes from the same states as the rates above. The precursor's uptake is how often an empty site gains it for at least a second. Where the bound molecule stays that long, every collision is assumed to count, less any that a calculated saddle before that state turns back. Otherwise it's the collisions times the chance of its likeliest reaction that leaves its central atom there. It has a range where a product can fall back or carry that atom off, or where the whole molecule, if it ignored its neighbours, would fill most sites but leaves within a second, as the further step that uses that state up takes a second or no time. Where r²SCAN+rVV10 has a by-product leave within that second, its calculated exit is the further step, and gives no range. By our own criterion the inhibitor stays where a lone molecule takes the layer's form within 100 s at 100 Pa, and then can't return to the gas within a second. A form that loses an H to a metal, or an acidic one to a bare metallic nitride's N or a metal's adsorbed O (whose hop to the metal is assumed), stays instead unless it's over 0.2 eV uphill in free energy, with that H adsorbed or gone as H₂ at 0.1 Pa, and always where we lack the H's energy. The layer is then taken to be complete, unless heat removes one of its molecules, or takes one over the top of a scission on a metal (other than a β hydrogen's), within a second, which may only thin it, and the precursor then has no rate. Nor has it where a form that wouldn't last crosses such a top, or loses one of two fragments other than H, sooner than it returns to the gas. Otherwise, where no form stays the surface is taken to be clean, though a few molecules may still break there, and where only another form does, whose layer wasn't calculated, the precursor has no rate. A layer is full by our own cut-off on what a further molecule gains, and a missing molecule's site is as it was before the inhibitor came. Further bonds, cross-links and reactions of a molecule's leftover ligands are left out, and only a few sorts of loss were searched. A form that has given off a by-product is assumed not to return, though on a hydroxylated oxide it might, by taking a neighbouring OH's proton.", "the_inhibitor's_fate": {"Cu(111)": {"note": "These leave out a possible way of decomposing, which wasn't searched.", "r²SCAN+rVV10": ["stays", "stays", "stays"], "rev-vdW-DF2": ["stays", "stays", "stays but may not fill its layer"], "optB88-vdW": ["stays", "stays", "stays"]}, "SiOCH": {"note": "These leave out its decomposition, which has no calculated rate.", "r²SCAN+rVV10": ["stays", "stays", "stays"], "rev-vdW-DF2": ["stays", "stays", "stays"], "optB88-vdW": ["stays", "stays", "stays"], "HSE06-D3(BJ)": ["stays", "stays", "stays"], "ωB97M-V": ["stays", "stays", "stays"]}}, "log10_of_the_precursor's_uptake_on_Cu(111)_over_that_on_SiOCH": {"without the inhibitor": {"r²SCAN+rVV10": [7.7, 6.0, 4.8], "rev-vdW-DF2": [7.4, 5.4], "optB88-vdW": [6.9, 4.5, 3.0]}}, "at_250_C": {"the inhibitor": "By r²SCAN+rVV10, on Cu(111) the inhibitor stays, and on SiOCH it stays. On Cu(111) the layer's form lasts only if the H that it loses is carried off. On Cu(111) the layer may decompose far sooner than calculated, by a scission that wasn't searched. On SiOCH the layer that we call full hides only 12% of the face, not counting any groups of the face's own. On SiOCH no rate is given for the layer's loss by heat.", "without the inhibitor": "By r²SCAN+rVV10, on Cu(111) the precursor is taken up by reacting (CoCp₂ → C₁₀H₉Co* + H*, by C–H scission), at about 10^1 s⁻¹. On Cu(111) that holds only if the H that it loses doesn't return. On SiOCH the precursor is taken up by reacting (O–H* + CoCp₂ → O–Co(C₅H₅)* + CpH), at about 10^-5 s⁻¹. Its calculated uptake is at least tenfold faster on Cu(111) by all 3 methods."}}, "run_times": {"about": "Measured hours of all the calculations that this pair draws on, most of which other records share. A card is a GPU.", "programs": ["dft", "dft", "PET-MAD-S 1.6.0", "dft-python", "simple-dftd3 1.7"], "r²SCAN+rVV10": {"core_hours": 2225.4, "card_hours": 0.27}, "rev-vdW-DF2": {"core_hours": 177.53}, "optB88-vdW": {"core_hours": 160.53}, "HSE06-D3(BJ)": {"core_hours": 68.47, "card_hours": 0.1}, "ωB97M-V": {"core_hours": 32.5, "card_hours": 0.17}, "searches, and other runs": {"core_hours": 729.62, "card_hours": 0.26}}}